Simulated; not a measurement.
{"formula": "Lu2WO6", "space_group": "P2_12_12_1", "property": "point defect", "of": {"defect": "W on Lu's site", "site": ["Lu", "4a", 0.0147, 0.1038, 0.4674]}, "method": {"name": "HSE06 supercell at one k-point, with the atoms held where r²SCAN left them after a search in PBEsol, and corrected for its size", "program": "VASP 6.6.1, with our DFT code for the band gap and the permittivities, and pydefect 0.10.1 for the correction"}, "notes": ["Where W has a partly filled d or f shell, its levels are less sure, since its structures and spins come from semilocal functionals, and a hybrid too can misplace such a shell.", "Each charge's spin was chosen at a k-point that splits degenerate levels, and in PBEsol unless another came close there, so a higher one may be the true one. Only the nearest neighbours are listed, so longer bonds may be left out.", "The remaining notes are on the crystal's structure and ground state.", "In a wide-gap oxide of Ti, V, Nb, Ta, Mo or W, the gap in r²SCAN is typically 0 to 15% below the measured edge of absorption, by our tests.", "With spin–orbit coupling a gap in r²SCAN is usually too narrow, so it needn't be nearer the real one than the gap without."], "caution": "Some of these results are doubtful; see the notes after them.", "structure": {"cell": {"a": 5.135, "b": 8.94, "c": 9.753}, "sites": [["Lu", "4a", 0.0147, 0.1038, 0.4674], ["Lu", "4a", 0.04, 0.2194, 0.8736], ["W", "4a", 0.0376, 0.4948, 0.3448], ["O", "4a", 0.09, 0.8421, 0.032], ["O", "4a", 0.1778, 0.6381, 0.8182], ["O", "4a", 0.1776, 0.9543, 0.302], ["O", "4a", 0.1975, 0.6412, 0.2345], ["O", "4a", 0.2345, 0.1155, 0.0699], ["O", "4a", 0.2468, 0.5896, 0.4955]], "relaxed_in": "r²SCAN", "starting_structure": "a calculated one from the Alexandria database"}, "values": {"host_band_gap_eV": 4.97, "stable_charges": null, "transition_levels": [{"charges": "+3/+2", "above_valence_band_eV": 3.13, "below_conduction_band_eV": 1.84}, {"charges": "+2/+1", "above_valence_band_eV": 3.55, "below_conduction_band_eV": 1.42}, {"charges": "+1/0", "above_valence_band_eV": 3.78, "below_conduction_band_eV": 1.18}, {"charges": "0/-2", "above_valence_band_eV": null, "below_conduction_band_eV": null}, {"charges": "-2/-3", "above_valence_band_eV": 4.51, "below_conduction_band_eV": 0.45}]}, "ground_state": {"method": "r²SCAN", "program": "our DFT code", "energy_above_hull_meV_per_atom": 25, "magnetic_order": "none"}, "notes_on_the_results": {"notes": ["Charges from +3 to −3 were calculated, in a supercell of 72 atoms whose images lie 10.3 Å apart. There, at one mean-value k-point, away from Γ, VASP relaxed 31 defect structures with PBEsol, and then, with r²SCAN, the best at each charge that the defect held. A relaxation stops, often at its first step in the second functional, once it is predicted to gain under 4 meV more in the first or 8 meV in the second, and that gain is counted. One that runs out of steps may have up to 50 meV left. The size correction (after Kumagai and Oba) uses a static permittivity of 17.1 to 19.3 by axis. Of two sites it is on the one that is lowest at a charge of +3, by 0.22 eV in PBEsol. Its other charges were started only there, and on another site its levels may differ.", "VASP then ran HSE06 on seven of the defect's structures and on the perfect cell, with the atoms held. Those are the states that were stable in r²SCAN or might become so, with any other spin that lay lowest in PBEsol but that neither of the two could hold, and the hybrid hasn't tested any other charge. The valence-band top is the perfect cell's highest level, moved by r²SCAN's step from its k-point to the true top, and the gap of 5.0 eV is HSE06's by our DFT code. These values leave out spin–orbit coupling, which narrows the ground state's gap by 0.15 eV.", "At a charge of −1 it was run only without spin, between two states that have spin. So a lower state there may have been missed, and the level that skips it isn't settled.", "As the Fermi level rises through the gap, the defect's charge seems to go from +3 to +2, then +1, then 0, then −2, then −3. (+3/+2) lies 3.13 eV above the valence-band top and 1.84 eV below the conduction-band bottom. (+2/+1) lies 3.55 eV above the valence-band top and 1.42 eV below the conduction-band bottom. (+1/0) lies 3.78 eV above the valence-band top and 1.18 eV below the conduction-band bottom. (0/−2) isn't settled, and came out 4.23 eV above the valence-band top and 0.73 eV below the conduction-band bottom. It takes more than one electron at once, but there the charge −1 lies 0.10 eV higher, so near that a negative U isn't shown. (−2/−3) lies 4.51 eV above the valence-band top and 0.45 eV below the conduction-band bottom.", "Counting from the valence-band top, the study from r²SCAN's energies, in the same gap, has (+3/+2) at 3.24 eV; (+2/+1) at 3.50 eV; (+1/0) at 3.80 eV; (0/−1) at 4.21 eV; (−1/−2) at 4.25 eV; (−2/−3) at 4.45 eV.", "At a charge of +3, it has 6 O at 1.83 to 2.12 Å, where Lu had 7 O at 2.18 to 2.55 Å (of which 1 O is now 2.97 Å away). At a charge of +2, with one unpaired electron and 80% of the atoms' spin on one W, it has 6 O at 1.91 to 2.10 Å, where Lu had 7 O at 2.18 to 2.55 Å (of which 1 O is now 2.89 Å away). At a charge of +1, with two unpaired electrons and 78% of the atoms' spin on one W, it has 7 O at 1.98 to 2.32 Å, where Lu had 7 O at 2.18 to 2.55 Å. At a charge of 0, with one unpaired electron and 75% of the atoms' spin on one W, it has 7 O at 2.02 to 2.21 Å, where Lu had 7 O at 2.18 to 2.55 Å, and lies 0.3 Å off the site. At a charge of −2, with one unpaired electron and 71% of the atoms' spin on one W, it has 5 O at 1.98 to 2.10 Å, where Lu had 7 O at 2.18 to 2.55 Å (of which 3 O are now 3.18 to 3.61 Å away), and lies 1.2 Å off the site.", "In r²SCAN another spin lay about as low at a charge of +1. The hybrid may not have been run with that spin, so such a charge may be more stable than it seems here.", "The charge +1 is stable by only 0.11 eV, which is within this method's error, so it may not be stable at all. In the study in r²SCAN, the last electron at a charge of −3 is bound hardly more deeply, if at all, than one that traps itself in the perfect crystal, which gains 0.68 eV with its self-interaction avoided. So it may belong or pass to the host, and that charge may not be stable. In such a compound of W, HSE06's gap may be too wide as well as too narrow, and the levels' depths err with it.", "The remaining notes are on the crystal's structure and ground state.", "The crystal lies 25 meV per atom above another structure of this formula, a measured one (COD 7712111) in space group P2/c.", "The ground state's band edges weren't searched for again with spin–orbit coupling, so its gap with that may be too wide."], "on_the_method": {"known_error": "This sort of defect wasn't checked systematically, but donors' levels deeper than 0.1 eV were 0.3 eV from measured ones on average, and anion vacancies' 0.5 eV."}}, "run_times": {"this_property": ["Our DFT code, r²SCAN single point (36 atoms, 24 k-points): 34 s on 4 vCPUs (AMD EPYC).", "Our DFT code, HSE06 single point with band energies (36 atoms, 18 k-points, bands at 3 k-points): 5.7 min on 16 vCPUs (AMD EPYC).", "Our DFT code, r²SCAN single point with band energies (36 atoms, 54 k-points, bands at 4 k-points): 16 s on 16 vCPUs (AMD EPYC).", "Our DFT code, r²SCAN DFPT Γ-point phonons, permittivity and Born charges with their ground state (36 atoms, 24 k-points, further k-points of its own for the field's response): 3.0 min on 16 vCPUs (AMD EPYC).", "pydefect, finite-size charge corrections, 41 runs: 2 to 3 s each on 4 vCPUs, summing to 96 s.", "Its runs, timed or not, include those on the perfect crystal, and the semilocal search for the defect's structures."]}}